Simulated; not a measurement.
{"property": "core-level binding energies and their shifts (XPS)", "surface": "α-cristobalite SiO₂(101) with 2.4 OSiMe₃ and 2.4 OH per nm²", "species": "F2 (fluorine), after a reaction on the surface. It is split into F (bonded to the surface's Si) and CH3F (with CH3 from the slab, with no bond to the surface). Within the adsorbate 1 F–F bond opened. Within the slab 1 Si–C bond opened.", "structure_from": "r²SCAN+rVV10 in our DFT code relaxed it, after a search with a learned potential. That search was for the whole adsorbate and met this product on the way, so other products may lie lower, and the barrier to it wasn't calculated. In that functional it lies at -6.67 eV from the clean slab and the free adsorbate.", "series": ["Core levels of the products of the adsorption of fluorinating gases on α-cristobalite SiO₂(101) with 2.4 OSiMe₃ and 2.4 OH per nm², changing the gas", "Core levels of the products of the adsorption of F2 on the metals, nitrides and oxides that meet in selective deposition, changing the surface", "Core levels of the products of the adsorption of F2 on α-cristobalite SiO₂(101), changing how the surface is ended"], "slab": "The slab was cut from the bulk crystal, with two sheets of tetrahedra. Its lowest layers are held at the bulk's places, and their cut bonds are capped with H. Its top was annealed with the learned potential PET-MAD-S 1.6, and r²SCAN+rVV10 then chose among several forms. SiMe₃ took the place of H in half of the silanols. Here its cell has 64 O, 36 Si, 48 H, 12 C and 2 F in all, on 1.63 nm², which makes 0.61 of the added species per nm². The groups are crowded, and this is one of several ways to place them.", "definition": "A binding energy is the energy that takes one electron out of that atom's core shell, with the other electrons relaxed and the nuclei held, as in the main line of an X-ray photoelectron spectrum (XPS). It counts from the clean face's vacuum level, with the substrate's own lines held where they are on the clean face, as spectra are aligned in practice. A measured spectrum counts from the sample's Fermi level, and so lies several eV lower, so it's the distances between the lines here, the substrate's included, that compare with one. A shift is this line less the other, so that a positive one is a higher binding energy. Its initial-state part is the change in the depth of the shell's Kohn–Sham level without a hole, and its final-state part is the rest, which is negative where the hole is better screened. Satellites, multiplets and vibrations are left out.", "method": "Plane-wave PAW DFT in VASP 6.6.1, in r²SCAN, HSE06 and PBEsol, all on that one structure, with a cutoff of 450 eV, real-space projectors, Gaussian smearing of 0.05 eV, the Γ point, and the Coulomb kernel cut off across the vacuum. The PAW files are O, Si_GW, H, C and F. Each energy is the difference of two self-consistent total energies, with and without the hole (ΔSCF). The hole is spherical and has no spin, and the rest of the core is frozen. The runs have no spin. The electron leaves the slab. Our own classical correction turns the thin slab, with a hole in every cell, into a thick solid with one hole. It treats the hole as a charge in a layered dielectric (after Komsa and Pasquarello, Phys. Rev. Lett. 110, 095505, 2013), whose permittivity is the slab's own answer to a field in r²SCAN. With a hole the bands' fillings are held, with few or no empty bands, so VASP's warnings of too few bands and of their order are expected. The energy is minimised until a step gains under 3 meV, or for at most 16 steps (twice, if those still gain over 30), in PBEsol from the ground state's orbitals, and then in each other functional from the last one's. That aims at the state which grows out of the ground state, though where the hole pulls an empty level down, electrons can drift into it. Charges are Bader's, from critic2, and count the hole's own. They're only a rough guide to a shift, since a hole makes its atom's basin swell, and the border between two atoms of one element moves easily. So a species' gain of Bader electrons overstates what the hole draws from the slab, most of all where its atom is bonded to the surface. A bond here is a distance within about 0.4 Å of the sum of two covalent radii.", "scale": "The calculation gives only differences, so each functional is made to match one measured line of each element, which no shift depends on: F 1s at 694.31 eV in HF gas (as given by Beach, 1985); Si 2p3/2 at 107.1 eV in SiH4 gas (our estimate from the 107.3 eV that Ozaki et al., 2016 give for Si 2p, which we take for the doublet's centre); C 1s at 290.84 eV in CH4 gas (as given by Wang and Chong, 2025); O 1s at 539.9 eV in H2O gas (as given by Ozaki et al., 2016).", "known_errors": "Our lab check was on OH, water and small molecules on oxides, half of them on TiO₂. r²SCAN missed 14 measured shifts between two lines of one element in one sample by 0.30 eV on average, or 11% of their mean size (HSE06 by 0.31 eV and PBEsol by 0.29 eV), and by 1.1 at most, and had the right sign in 14 of the 14 of 0.2 eV or more. It missed 4 distances between lines of unlike elements by 0.34 eV on average, or 0.16% (HSE06 by 0.26 eV and PBEsol by 0.53 eV), and by 0.5 at most. That met our own marks. It had no case like this one, with such a species on this sort of substrate, so these values' errors may be larger. On the molecules by which we chose the PAW files, r²SCAN's shifts differed on average from those of all-electron PySCF, whose whole core relaxes, by 0.03 eV for F (3%; 8 molecules; 0.01 eV in the final-state part alone), 0.18 eV for Si (7%; 6 molecules; 0.11 eV in the final-state part alone), 0.05 eV for C (1%; 10 molecules; 0.03 eV in the final-state part alone) and 0.03 eV for O (2%; 8 molecules; 0.05 eV in the final-state part alone). In tests on a few insulators and semiconductors, a line moved by 0.03 eV on average and 0.16 at most with the holes twice as far apart, at the same coverage (21 holes, in PBEsol); by 0.03 eV on average and 0.10 at most with a thicker slab (9 holes, in PBEsol); by 0.01 eV on average and 0.08 at most with a finer k-mesh (15 holes, in PBEsol); by 0.03 eV on average and 0.13 at most with a cutoff of 600 eV and exact projectors (9 holes, in r²SCAN). Between our thin slabs of one compound, the distance of the substrate's own lines from each other varies by up to about 0.4 eV (0.7 in SrTiO₃). No shift of a surface species from a free molecule was checked against measurements, and such a one also has the error of the face's vacuum level. The lines are for this coverage, and include the field of the species in the other cells. In three PBEsol tests outside metals, a quarter of the coverage moved a line by 0.14 to 0.37 eV, or 14 to 27% of the species' change to the vacuum level. A line also depends on its structure: bonds 0.02 Å shorter moved one molecule's Hf 4f by 0.22 eV.", "substrate": {"about": "Its own lines are of a hole on one atom near the clean slab's middle, which is only 7 Å under its outermost atoms, moved by their initial-state shifts to the mean of that element's atoms there.", "binding_energy_eV": {"Si 2p3/2": {"r²SCAN": 107.84, "HSE06": 107.87, "PBEsol": 107.58}, "O 1s": {"r²SCAN": 537.27, "HSE06": 537.23, "PBEsol": 537.22}}, "electronic_permittivity_in_the_slab's_middle_in_r²SCAN": 2.2, "change_of_the_vacuum_level_from_the_clean_face's_in_r²SCAN_eV": 0.0}, "lines": [{"line": "F 1s", "atom": "F1", "which_is": "F, bonded to Si of the surface", "atoms_like_it_with_itself": 1, "bond_lengths_ang": {"surface Si": [1.6]}, "height_over_the_clean_face's_outermost_heavy_atom_ang": -0.2, "binding_energy_eV": {"r²SCAN": 691.26, "HSE06": 691.18, "PBEsol": 691.19}, "shifts": [{"from": "free F2's F bonded to F", "eV": {"r²SCAN": -5.49, "HSE06": -5.55, "PBEsol": -5.65}, "initial-state_part_in_r²SCAN_eV": -3.75, "final-state_part_in_r²SCAN_eV": -1.74}], "in_r²SCAN": {"bader_charge_without_and_with_the_hole_e": [-0.86, -0.02], "species'_gain_of_bader_electrons_with_the_hole": 0.15, "correction_for_the_hole's_images_already_included_eV": 2.22}}, {"line": "F 1s", "atom": "F2", "which_is": "F, bonded to C of the surface", "atoms_like_it_with_itself": 1, "bond_lengths_ang": {"surface C": [1.41]}, "hydrogen_bonds": ["accepted from O, 1.81 Å from the H"], "height_over_the_clean_face's_outermost_heavy_atom_ang": -1.9, "binding_energy_eV": {"r²SCAN": 691.67, "HSE06": 691.61, "PBEsol": 691.72}, "shifts": [{"from": "free F2's F bonded to F", "eV": {"r²SCAN": -5.07, "HSE06": -5.13, "PBEsol": -5.12}, "initial-state_part_in_r²SCAN_eV": -3.29, "final-state_part_in_r²SCAN_eV": -1.78}], "in_r²SCAN": {"bader_charge_without_and_with_the_hole_e": [-0.69, 0.05], "species'_gain_of_bader_electrons_with_the_hole": 0.27, "correction_for_the_hole's_images_already_included_eV": 2.17}}, {"line": "Si 2p3/2", "atom": "Si3", "which_is": "surface Si bonded to O and 2 C, and to F of the species", "atoms_like_it_with_itself": 1, "bond_lengths_ang": {"O": [1.65], "C": [1.85, 1.85], "species F": [1.6]}, "height_over_the_clean_face's_outermost_heavy_atom_ang": -1.5, "binding_energy_eV": {"r²SCAN": 106.95, "HSE06": 106.99, "PBEsol": 106.8}, "shifts": [{"from": "the substrate's own line", "eV": {"r²SCAN": -0.9, "HSE06": -0.88, "PBEsol": -0.78}, "initial-state_part_in_r²SCAN_eV": -0.91, "final-state_part_in_r²SCAN_eV": 0.01}], "in_r²SCAN": {"bader_charge_without_and_with_the_hole_e": [3.01, 2.54], "correction_for_the_hole's_images_already_included_eV": 2.16}}, {"line": "C 1s", "atom": "C4", "which_is": "surface C bonded to 3 H, and to F of the species", "atoms_like_it_with_itself": 1, "bond_lengths_ang": {"H": [1.09, 1.09, 1.09], "species F": [1.41]}, "height_over_the_clean_face's_outermost_heavy_atom_ang": -0.9, "binding_energy_eV": {"r²SCAN": 292.11, "HSE06": 292.14, "PBEsol": 291.99}, "in_r²SCAN": {"bader_charge_without_and_with_the_hole_e": [0.49, -0.48], "correction_for_the_hole's_images_already_included_eV": 2.2}}], "agreement_of_the_functionals": {"shifts_whose_sign_they_agree_on": 3, "shifts_whose_sign_they_disagree_on": 0, "their_mean_span": "0.11 eV, or 3% of the shifts' mean size"}, "clean_face's_top_atoms'_binding_energies_in_r²SCAN_eV": ["C bonded to 3 H and Si, 0.0 Å deep: 289.00", "Si bonded to O and 3 C, 1.4 Å deep: 105.70", "Si bonded to 4 O, 4.9 Å deep: 107.86", "C bonded to 3 H and Si, 0.8 Å deep: 288.84", "C bonded to 3 H and Si, 1.9 Å deep: 288.60", "Si bonded to 4 O, 4.3 Å deep: 107.73"], "structure": {"about": "In Å, with z along the outward normal. The atoms with lines are numbered, and the rest of the species and the slab's nearest atoms follow.", "cell_ang": [[12.857, 0.0, 0.0], [-2.052, 12.692, 0.0], [0.0, 0.0, 23.0]], "atoms": ["F1 0.00 0.00 0.00", "F2 -2.16 -3.34 -1.71", "Si3 0.68 0.57 -1.33", "C4 -2.31 -2.31 -0.76", "H -1.78 -2.61 0.15", "H -1.89 -1.40 -1.17", "H -3.38 -2.20 -0.57", "O -0.01 -0.32 -2.54", "H -0.74 -3.85 -2.71", "C 2.51 0.31 -1.23", "C 0.20 2.35 -1.49", "H 3.05 1.10 -1.77", "H 2.85 0.34 -0.19", "H 0.17 2.84 -0.51", "H 2.81 -0.64 -1.65", "H 0.91 2.90 -2.11", "H -0.79 2.45 -1.95", "H -2.96 -5.69 -1.21", "H -2.27 1.18 -0.32", "H 1.52 -2.14 -0.08", "O -0.02 -4.36 -3.11", "Si 0.11 0.01 -4.12", "H 0.50 -3.51 -0.51", "H -5.03 -3.77 -2.26", "O 1.44 0.92 -4.21", "H 1.02 -2.39 -1.76", "O -2.98 -3.06 -4.62", "O -3.76 -1.03 -3.17"]}, "run_times": ["the ground state of a slab in VASP, in PBEsol and then r²SCAN and then HSE06, with its answer to a field (162 atoms): 2,519 s on 16 vCPUs (Intel Xeon).", "a core hole of a slab in VASP, in PBEsol and then r²SCAN and then HSE06, 4 runs (162 atoms): 886 to 1,608 s each on 16 vCPUs (AMD EPYC, Intel Xeon)."]}